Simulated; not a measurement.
{"formula": "RhPt5", "space_group": "P4/mmm", "property": "plasma frequency and Fermi velocity", "method": {"name": "r²SCAN", "program": "The DFT code and BoltzTraP2 26.3.1", "known_error": "In our tests on 28 metals, its plasma frequencies missed the measured ones by 13% in the median and were mostly too high, most of all in the magnets Fe and FeSn, at 1.7 and 2.6 times the measured."}, "notes": ["BoltzTraP2 interpolated the bands from 5219 irreducible k-points. The sums over the Fermi surface are at 300 K, without spin–orbit coupling. The plasma frequency is Drude's, unscreened. All electrons are taken to have one mean free path λ, which isn't calculated. Correlations that make electrons heavier are left out.", "These are the figures of the magnetic order that is given, and can change much with that order.", "The remaining notes are on the crystal's structure and ground state.", "The magnetic orders were compared without spin–orbit coupling, which is strong on Rh, and can change which is lowest.", "r²SCAN can give a metal moments that are too large, or that the real one lacks, and can choose the wrong order."], "values": {"plasma_frequency_eV": 6.4, "rms_fermi_velocity_1e5_m_per_s": 3.98, "resistivity_times_mean_free_path_1e-16_ohm_m2": 5.54, "lowest_plasma_frequency_eV": 5.49, "highest_plasma_frequency_eV": 6.81, "resistivity_times_mean_free_path_along_best_axis_1e-16_ohm_m2": 4.8, "resistivity_times_mean_free_path_along_worst_axis_1e-16_ohm_m2": 8.01}, "structure": {"cell": {"a": 2.765, "c": 11.838}, "sites": [["Rh", "1a", 0, 0, 0], ["Pt", "1d", 0.5, 0.5, 0.5], ["Pt", "2g", 0, 0, 0.331], ["Pt", "2h", 0.5, 0.5, 0.161]], "relaxed_in": "r²SCAN", "starting_structure": "a calculated one from the Alexandria database"}, "ground_state": {"method": "r²SCAN", "program": "dft", "energy_above_hull_meV_per_atom": 3, "magnetic_order": "antiferromagnetic"}, "notes_on_the_results": {"notes": ["The plasma frequency is 6.81 eV in the ab plane and 5.49 along c, with a root mean square of 6.40.", "The resistivity times λ is 4.80 × 10⁻¹⁶ Ω m² in the ab plane and 8.01 along c, with a harmonic mean of 5.54."]}, "run_times": {"this_property": ["r²SCAN single point with band energies, 36 runs (12 atoms, 648 k-points, spin-polarised): from 27 s (bands at 64 k-points) to 77 s (bands at 255 k-points) on 16 vCPUs, summing to 28 min.", "BoltzTraP2, band interpolation and Boltzmann transport, 5 runs (12 atoms, 56 bands): from 20 s (64 irreducible k-points) to 62 s (1,998 irreducible k-points) on 4 vCPUs (Intel Xeon), summing to 2.5 min.", "BoltzTraP2, band interpolation and Boltzmann transport (12 atoms, 56 bands, 5,219 irreducible k-points): 3.3 min on 32 vCPUs (AMD EPYC).", "Together these used 9.4 vCPU-hours."]}}